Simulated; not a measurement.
{"formula": "Sr3InGa3", "space_group": "C2/m", "property": "plasma frequency and Fermi velocity", "method": {"name": "r²SCAN", "program": "The DFT code and BoltzTraP2 26.3.1", "known_error": "In our tests on 28 metals, its plasma frequencies missed the measured ones by 13% in the median and were mostly too high, most of all in the magnets Fe and FeSn, at 1.7 and 2.6 times the measured."}, "notes": ["BoltzTraP2 interpolated the bands from 2881 irreducible k-points. The sums over the Fermi surface are at 300 K, without spin–orbit coupling. The plasma frequency is Drude's, unscreened. All electrons are taken to have one mean free path λ, which isn't calculated. Correlations that make electrons heavier are left out."], "structure": {"cell": {"a": 11.593, "b": 4.817, "c": 15.643, "beta": 110.87}, "sites": [["Sr", "4i", 0.033, 0, 0.3799], ["Sr", "4i", 0.1072, 0, 0.924], ["Sr", "4i", 0.245, 0, 0.2254], ["In", "4i", 0.2573, 0, 0.6047], ["Ga", "4i", 0.3754, 0, 0.4652], ["Ga", "4i", 0.4053, 0, 0.9249], ["Ga", "4i", 0.4575, 0, 0.7764]], "relaxed_in": "r²SCAN", "starting_structure": "a calculated one from the Alexandria database"}, "values": {"plasma_frequency_eV": 2.17, "rms_fermi_velocity_1e5_m_per_s": 3.2, "resistivity_times_mean_free_path_1e-16_ohm_m2": 37.3, "lowest_plasma_frequency_eV": 1.85, "highest_plasma_frequency_eV": 2.57, "resistivity_times_mean_free_path_along_best_axis_1e-16_ohm_m2": 27.0, "resistivity_times_mean_free_path_along_worst_axis_1e-16_ohm_m2": 51.6}, "ground_state": {"method": "r²SCAN", "program": "dft", "energy_above_hull_meV_per_atom": 46, "magnetic_order": "none"}, "notes_on_the_results": {"notes": ["The plasma frequency is 2.57 eV along b, 2.03 at 2° from a and 1.85 at 2° from the normal to the ab plane, with a root mean square of 2.17. On their own k-mesh, these sums have 0.51 states per eV and atom at the Fermi level.", "The resistivity times λ is 27.0 × 10⁻¹⁶ Ω m² along b, 41.8 at 4° from a and 51.6 at 4° from the normal to the ab plane, with a harmonic mean of 37.3."]}, "run_times": {"this_property": ["r²SCAN single point with band energies, 10 runs (14 atoms, 144 k-points): from 21 s (bands at 64 k-points) to 1.7 min (bands at 1,440 k-points) on 16 vCPUs (AMD EPYC), summing to 9.8 min.", "BoltzTraP2, band interpolation and Boltzmann transport, 5 runs (14 atoms, 8 bands): from 3 s (64 irreducible k-points) to 51 s (2,881 irreducible k-points) on 4 vCPUs (AMD EPYC), summing to 67 s.", "Together these used 2.7 vCPU-hours."]}}